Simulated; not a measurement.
{"property": "XPS core-level shifts at a defect", "host": "monoclinic HfO₂", "formula": "HfO2", "space_group": "P2_1/c", "defect": "Nb on a site of Hf next to Y on a site of Hf", "symbol": "Nb_Hf–Y_Hf(0)", "charge": 0, "series": ["Core-level shifts of Nb in monoclinic HfO₂", "Core-level shifts of Y in monoclinic HfO₂", "Core-level shifts of the host's atoms around a guest on a site of Hf next to Y on a site of Hf in monoclinic HfO₂"], "method": "Every value is calculated by DFT, and not measured, in the plane-wave PAW program VASP 6.6.1. The cell has 144 sites, on a lattice from r²SCAN in our DFT code, with one mean-value k-point, a cutoff of 410 eV and the PAW files Hf_sv_GW, Nb_sv, O and Y_sv. The start is the lowest state of this charge in an earlier search of many sites, shapes and spins, in r²SCAN and HSE06. Its relaxation is in the meta-GGA r²SCAN, as a closed shell. That state's bonds, charges and core levels are used to choose at most three atoms, within 5.5 Å of the defect. On that structure, r²SCAN, the screened hybrid HSE06 and the GGA PBEsol give each one's binding energy as the difference of two total energies (ΔSCF), without and with a whole core hole. Its electron leaves the cell, the valence electrons relax, and the atoms and the other core electrons are held. The hole has no spin, and there is no spin–orbit coupling. Such an energy holds a constant of the PAW file, so only its shift is given, from a reference in the same supercell. Our own code aligns each cell with the perfect one by its far atoms' core levels, and takes out the potential of a charged defect's images, as Kumagai and Oba's point charges (Phys. Rev. B 89, 195205) in the crystal's calculated static permittivity. Bader charges are from critic2, with the smooth valence density summed in the whole density's basins, so they can differ from all-electron ones. The warm-ups start from neutral atoms' density, which in a charged cell draws a harmless warning from VASP's mixer (BRMIX).", "definitions": "A positive shift is to a higher binding energy. It's that between two peaks of one sample, with one Fermi level, in the limit of few defects. A defect that moves the Fermi level also moves all the peaks together, which isn't counted. A charged defect's own potential is counted, with no screening by free carriers or by a nearby defect of the other sign. The initial-state part is from the Kohn–Sham core level in the ground state, and the screening part is the rest, which is negative where the electrons screen the hole better than at the reference. The final state is the one that an SCF with a closed shell reached, and there are no satellites, widths or intensities. Few atoms lie beside a dilute defect, so a shift doesn't show that its peak could be seen. A small v is a vacancy.", "lab_check": "This method missed its lab check, whose mark was a mean miss of 25%. On 36 shifts of a host's atom with one or two known bonds changed, r²SCAN's mean miss was 0.63 eV, or 56% of the measured shifts' mean size (59% in HSE06 and 52% in PBEsol). Of the 34 that were measured at 0.3 eV or more, it gave 33 the right sign and 1 almost no shift, but it gave the smaller shift of Si–H in silicon the wrong sign. All are lines of O, C, Si, Ge or As, so no metal's line was checked, and none was measured at a lone defect in a bulk crystal. They are of the same bond at a surface, at an interface or in a film, where its strain, screening and charge differ. Our shift was too large in 13 of the 14 where our defect was charged (mostly O–H), and too small in 15 of the 22 where it was neutral. On 6 shifts between two forms of a guest, mostly in heavily doped or implanted samples, r²SCAN's mean miss was 2.55 eV (89%), with every sign right. Most of that miss is from two shifts in SiO₂ between forms of opposite charge, which it made about 2.5 times too large.", "known_error": "In our tests in r²SCAN, a cell about twice as large moved 35 shifts at 16 charged defects by a mean 0.02 eV (1.5% of their mean size) and at most 0.08, and 12 shifts at 6 neutral ones by a mean 0.04 eV (6%) and at most 0.15, at a deep defect in silicon. A cutoff of 600 eV with harder PAW files for the light elements moved 20 shifts by a mean 0.01 eV (0.7%). Like atoms' core levels in the perfect cells differ by up to 0.04 eV, and mostly by under 0.01, so a shift of under 0.1 eV means little. Searching 61 defects again, with three times the random moves, found a lower state at 7 of their 183 stable charges (4%).", "lines": [{"line": "Nb 3d", "atom": "Nb1", "which": "the defect's own Nb", "neighbours_in_r²SCAN": "7 O at 1.89 to 2.25 Å", "Bader_charge_in_r²SCAN_e": 2.82, "against": "the line of Nb_Hf(+1) in the same crystal", "shift_eV": {"r²SCAN": -0.29, "HSE06": -0.31, "PBEsol": -0.28}, "agreement_between_methods": "The three methods agree on the sign. They span 0.03 eV, or 10% of their mean size.", "parts_in_r²SCAN_eV": {"initial_state": -0.33, "screening": 0.04}, "alignment_and_images_included_in_r²SCAN_eV": -0.23, "reference_sites_in_r²SCAN": [{"neighbours": "7 O at 1.93 to 2.24 Å", "Bader_charge_e": 2.83}]}, {"line": "Y 3d", "atom": "Y2", "which": "the defect's own Y", "neighbours_in_r²SCAN": "7 O at 2.15 to 2.33 Å", "Bader_charge_in_r²SCAN_e": 2.23, "against": "the line of Y_Hf(-1) in the same crystal", "shift_eV": {"r²SCAN": 0.34, "HSE06": 0.34, "PBEsol": 0.32}, "agreement_between_methods": "The three methods agree on the sign. They span 0.02 eV, or 6% of their mean size.", "parts_in_r²SCAN_eV": {"initial_state": 0.35, "screening": -0.01}, "alignment_and_images_included_in_r²SCAN_eV": 0.2, "reference_sites_in_r²SCAN": [{"neighbours": "7 O at 2.16 to 2.35 Å", "Bader_charge_e": 2.23}]}, {"line": "O 1s", "atom": "O3", "which": "the O whose bonds the defect changes most, or one of several such, which is on or near a site of its own, 1.9 Å from the nearest part of the defect", "neighbours_in_r²SCAN": "1 Nb at 1.89 Å, 1 Hf at 2.17 Å and 1 Y at 2.24 Å", "Bader_charge_in_r²SCAN_e": -1.21, "against": "the line of O on the same kind of site in the perfect crystal", "shift_eV": {"r²SCAN": 0.17, "HSE06": 0.19, "PBEsol": 0.15}, "shift_from_the_mean_line_of_all_its_sites_eV": {"r²SCAN": -0.08, "HSE06": -0.07, "PBEsol": -0.09}, "agreement_between_methods": "The three methods agree on the sign. They span 0.04 eV, or 24% of their mean size.", "parts_in_r²SCAN_eV": {"initial_state": 0.43, "screening": -0.26}, "alignment_and_images_included_in_r²SCAN_eV": -0.03, "reference_sites_in_r²SCAN": [{"share": 0.5, "neighbours": "4 Hf at 2.14 to 2.25 Å", "Bader_charge_e": -1.35, "shift_from_the_mean_eV": 0.24}, {"is_this_atom's": true, "share": 0.5, "neighbours": "3 Hf at 2.04 to 2.14 Å", "Bader_charge_e": -1.29, "shift_from_the_mean_eV": -0.24}]}], "structure_in_r²SCAN": {"shape": "One Nb lies on a 7-fold site of Hf, with 7 O at 1.89 to 2.25 Å. One Y lies on a 7-fold site of Hf, with 7 O at 2.15 to 2.33 Å. Those two atoms are 3.95 Å apart.", "largest_force_eV_per_Å": 0.03, "triplet_above_the_closed_shell_at_this_structure_and_k_point_eV": 3.88, "nearest_and_most_shifted_atoms": {"columns": "atom, x, y and z (Å from the defect's middle), Bader charge (e), and initial-state shift (eV; Hf 4f, Nb 3d, O 1s and Y 3d) from its own site in the perfect crystal, or for one of the defect's own atoms from its reference", "rows": ["Nb1 1.440 1.335 -0.217 +2.82 -0.33", "Y2 -1.440 -1.335 0.217 +2.23 +0.35", "O3 -0.133 0.333 -0.501 -1.21 +0.43", "O4 0.330 2.779 0.451 -1.23 +0.69", "O5 2.090 -0.102 1.135 -1.31 +0.32", "O6 2.985 2.390 -1.153 -1.31 +0.34", "O7 0.757 1.949 -2.097 -1.26 +0.29", "O8 0.404 -2.403 0.538 -1.31 -0.32", "O9 2.574 2.339 1.404 -1.33 +0.23", "O10 -2.155 -2.848 -1.269 -1.36 -0.23", "O11 2.517 -0.230 -1.419 -1.34 +0.09", "O12 -0.654 -0.610 2.209 -1.30 -0.30", "O13 -3.085 -0.121 1.265 -1.36 -0.28", "O14 -2.593 -2.909 1.454 -1.35 -0.15", "O15 -2.568 -0.199 -1.472 -1.36 -0.11", "Hf16 1.018 -1.740 2.405 +2.64 -0.12"]}, "references": {"Nb_Hf(+1)": "One Nb lies on a 7-fold site of Hf, with 7 O at 1.93 to 2.24 Å.", "Y_Hf(-1)": "One Y lies on a 7-fold site of Hf, with 7 O at 2.16 to 2.35 Å."}, "primitive_cell_Å": ["5.1136 0.0000 -0.0068", "0.0000 5.1816 0.0000", "-0.8647 0.0000 5.2237"], "supercell_matrix": [[-1, 2, -1], [1, 2, 1], [2, -1, -1]], "nearest_image_Å": 12.4}, "run_times": ["r²SCAN relaxation in VASP, with core levels and a triplet's single point, 3 runs (144 atoms): 783 to 1,180 s each on 16 vCPUs (AMD EPYC).", "r²SCAN relaxation of the perfect cell in VASP, with core levels and Bader charges (144 atoms): 341 s on 16 vCPUs (AMD EPYC).", "r²SCAN single point in VASP, and its Bader charges in critic2, 4 runs (144 atoms): 223 to 274 s each on 16 vCPUs (AMD EPYC, Intel Xeon).", "r²SCAN single points without a core hole and with each, in VASP, from a semilocal warm-up, 4 runs (144 atoms): 554 to 891 s each on 16 vCPUs (AMD EPYC, Intel Xeon).", "HSE06 single point without a core hole, in VASP, from a semilocal warm-up, 4 runs (144 atoms): 1,096 to 2,092 s each on 16 vCPUs (AMD EPYC, Intel Xeon).", "HSE06 single point with a core hole, in VASP, from a semilocal warm-up, 7 runs (144 atoms): 1,254 to 1,952 s each on 16 vCPUs (AMD EPYC, Intel Xeon).", "PBEsol single points without a core hole and with each, in VASP, from a semilocal warm-up, 4 runs (144 atoms): 357 to 659 s each on 16 vCPUs (AMD EPYC, Intel Xeon).", "PBEsol single point without a core hole, in VASP, from a semilocal warm-up (144 atoms): 222 s on 16 vCPUs (AMD EPYC)."]}